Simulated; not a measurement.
{"property": "adsorption energy", "adsorbate": "SiMe3F", "adsorbate_name": "fluorotrimethylsilane", "adsorbate_formula": "C3H9FSi", "surface": "Ru(0001), with a full layer of H in fcc hollows", "series": ["Adsorption of trimethylsilyl compounds, Me3SiX, on Ru(0001), with a full layer of H in fcc hollows, changing the group X", "Adsorption of SiMe3F on Ru(0001), changing how the surface is ended"], "definition": "The energy of the slab with one adsorbate, less those of the relaxed clean slab and the free adsorbate, so that a negative one means binding. It has no zero-point, thermal or spin–orbit term.", "method": "Plane-wave PAW DFT, with a dipole correction and Gaussian smearing of 0.2 eV, extrapolated to none. r²SCAN+rVV10 relaxed the slabs at a cutoff of 570 eV with a shifted 2×2 mesh, and their energies are single points with a shifted 3×3 mesh. rev-vdW-DF2 and vdW-DF2 each relaxed the lowest structure and its references again, with no search of its own (so a looser form may be lower in it) and with the slab scaled to its own lattice, at 510 eV (570 for vdW-DF2). The free adsorbate is in a box, at Γ with 0.01 eV of smearing, relaxed from a conformer that the learned potential OrbMol chose. The DFT code's cutoffs are the middle of a smooth edge, and its single points have its search for lower electronic states. The slab's runs have no spin.", "slab": "The slab was cut from the bulk crystal, with 4 atomic layers. The lowest 2 are held at the bulk's places. Its cell has 64 Ru and 16 H, and one adsorbate on one side, which is 0.99 per nm².", "search": "The learned potential PET-MAD with D3 and another learned potential proposed poses from 240 starts and 48 further moves. DFT took a few steps in 10 trials, and went on to relax 4. The search was for the whole molecule, and didn't look for its reactions, whose products may lie much lower. Starts were put in contact, so a barrier may lie between the gas and a structure here.", "known_errors": "This sort of face wasn't checked against measurements. On others r²SCAN+rVV10 mostly bound small adsorbates too strongly, with mean errors of 23% for atoms, radicals and CO on bare metals, 31% for other molecules there and 41% on bare conducting compounds. Against the RPA on its own structures, on Cu, Ru, Mo and TiN, r²SCAN+rVV10 bound molecules more strongly by 0.42 eV on average (44%, in 38 cases), and atoms and radicals by 0.45 eV (12%, in 17). rev-vdW-DF2 did so by 21% and 13%. In 70 random cases, two searches that were at least as thorough as this one differed by over 0.05 eV in five (by up to 1.2 eV, or about 50%), and in a sixth only one of them found a minimum with the molecule whole. So a lower structure is missed in a few per cent or more. In 25 cases, 1.3 to 2 times the area moved the energy by 0.02 eV on average (1%), and 0.19 at most. On ten metallic faces two more held layers moved CO's and O's energies by 0.06 eV on average (2%), and by 0.13 at most.", "adsorption_energy_eV": {"r²SCAN+rVV10": -0.4, "rev-vdW-DF2": -0.32, "vdW-DF2": -0.34}, "agreement": "The 3 functionals agree on the sign. They span 0.08 eV, or 20% of r²SCAN+rVV10's value.", "in_r²SCAN+rVV10": {"geometry": {"about": "A bond here is a distance within 0.4 Å of the sum of two covalent radii, or 0.3 Å with H.", "binding": "No atom of it is within bonding distance of the surface, and it has no ordinary hydrogen bond.", "pair_that_comes_nearest_to_a_bond_ang": {"adsorbate F to surface Ru": 3.26}, "height_of_its_lowest_F_over_the_outermost_Ru_ang": 3.26, "largest_move_in_the_slab_but_for_H_ang": {"Ru": 0.0}, "shortest_distance_to_its_periodic_images_ang": 5.93}, "parts_of_the_energy_eV": {"straining_the_slab": 0.0, "straining_the_adsorbate": 0.01, "between_its_periodic_images_without_the_slab": 0.0, "joining_the_two_in_those_shapes": -0.41}, "rVV10's_term_within_the_whole_eV": -0.32, "bader_charges_e": {"net_on_the_adsorbate's_atoms": -0.03}, "dipole_of_the_free_adsorbate_debye": 1.78, "work_function_clean_and_covered_eV": [5.08, 4.57], "d_band_centre_of_the_clean_site_from_the_fermi_level_eV": {"Ru": -1.82}, "other_relaxed_structures": [{"binding": "No atom of it is within bonding distance of the surface, and it has no ordinary hydrogen bond.", "energy_from_the_same_zero_eV": -0.37}], "structure": {"about": "In Å, from the slab's nearest atom, with z along the outward normal.", "cell_ang": [[10.788, 0.0, 0.0], [-5.394, 9.343, 0.0], [0.0, 0.0, 28.0]], "adsorbate": ["Si 2.70 2.06 3.34", "C 1.16 1.06 3.09", "H 0.27 1.69 3.07", "H 1.03 0.32 3.89", "H 1.20 0.51 2.14", "C 4.24 1.05 3.08", "H 4.20 0.50 2.14", "H 5.13 1.68 3.06", "H 4.36 0.31 3.88", "C 2.71 2.91 4.99", "H 3.59 3.54 5.11", "H 2.71 2.19 5.81", "H 1.83 3.55 5.11", "F 2.71 3.23 2.23"], "nearest_atoms_of_the_slab": ["H 0.00 0.00 0.00", "H 5.41 0.00 0.00", "H 2.70 0.00 0.00", "H 2.70 4.70 0.00", "H 4.07 2.33 0.00", "H 1.33 2.33 0.00", "Ru 4.05 0.78 -1.03", "Ru 1.35 0.78 -1.03", "Ru 2.70 3.12 -1.03", "H -1.34 2.34 0.01", "H 6.75 2.34 0.01", "H 4.05 -2.33 0.01", "H 1.35 -2.33 0.01", "H 5.40 4.67 0.01", "H 0.01 4.67 0.01"]}}, "as_the_other_functionals_relaxed_it": {"rev-vdW-DF2": {"lattice_longer_by_percent": 0.5, "distance_from_its_F_to_Ru_ang": 3.42}, "vdW-DF2": {"lattice_longer_by_percent": 3.6, "distance_from_its_F_to_Ru_ang": 3.42}}, "orbital_levels_from_the_vacuum_eV": {"about": "An empty level within 1.2 eV of the vacuum is left out.", "r²SCAN+rVV10": {"free_adsorbate": {"highest_filled": -7.49}}}, "runs_below": "They are those on the slab with its adsorbate, and any that ran out of memory. The references' had like inputs, and are left out with their warnings. The first steps were stopped after six on purpose, which the DFT code can call a failure.", "run_times": ["relaxations with a learned potential, and not DFT (94 atoms): 20 s on one shared H100.", "search for poses with the learned potential PET-MAD-S 1.6.0 and D3 (94 atoms): 939 s on 16 vCPUs (AMD EPYC).", "r²SCAN+rVV10 first steps from several poses in the DFT code, 3 runs (94 atoms): 507 to 3,040 s each on 8 vCPUs (AMD EPYC, Intel Xeon).", "r²SCAN+rVV10 relaxation, 3 runs (94 atoms): 90 to 267 s each on 8 vCPUs (AMD EPYC, Intel Xeon).", "r²SCAN+rVV10 single point, 4 runs (94 atoms): 401 to 1,140 s each on 8 vCPUs (AMD EPYC, Intel Xeon).", "rev-vdW-DF2 relaxation (94 atoms): 196 s on 8 vCPUs (AMD EPYC).", "rev-vdW-DF2 single point (94 atoms): 439 s on 8 vCPUs (Intel Xeon).", "vdW-DF2 relaxation (94 atoms): 368 s on 8 vCPUs (AMD EPYC).", "vdW-DF2 single point (94 atoms): 98 s on 8 vCPUs (AMD EPYC)."]}